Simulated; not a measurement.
{"formula": "SnF2", "space_group": "Cc", "property": "relaxed structure and formation energy", "method": {"name": "r²SCAN+rVV10", "program": "our DFT code", "known_error": "On crystals of molecules or chains in our tests, it missed measured formation enthalpies by 0.07 eV per atom and volumes by 3% on average; but in 131 F-rich crystals, r²SCAN+rVV10, mostly without a U, made every volume smaller than the measured one, by 6% on average. Its competing phases and elements may have used any of our builds. Put on one zero, their energies agreed within 0.13 meV per atom in nine of ten, but about one magnetic run in fifty ended in another state."}, "notes": ["A learned potential took the relaxation's first steps, and DFT finished it. No distortion of lower symmetry was looked for, except any that an order of spins or orbitals brings, so the crystal may be unstable against one.", "The values with spin–orbit coupling rest on a further run, with no atom moved. All the others leave it out. In our tests on six compounds, our DFT code and VASP differed by 0.01 eV per atom on average in the coupling's effect on the formation energy.", "The hull is built from a list of measured and predicted phases of these elements, in the same method. Most of those were relaxed by a learned potential and then loosely by DFT, which in a few left the potential's cell as it was.", "A label such as Sn1 counts that element's sites, in the structure's order.", "The formation energy is relative to grey Sn and F₂ molecules.", "The gap of a halide in r²SCAN+rVV10 is typically 25 to 35% too narrow, by our tests."], "caution": "Some of these results are doubtful; see the notes after them.", "values": {"formation_energy_eV_per_atom": -2.407, "energy_above_hull_meV_per_atom": 38, "cohesive_energy_eV_per_atom": 4.15, "band_gap_eV": 3.35, "gap_is_direct": false, "least_direct_gap_eV": 3.48, "density_g_per_cm3": 5.08, "volume_Å3_per_atom": 17.08, "magnetic_order": "none", "formation_energy_with_spin_orbit_eV_per_atom": -2.396, "band_gap_with_spin_orbit_eV": 3.32, "least_direct_gap_with_spin_orbit_eV": 3.45, "dimensions_of_bonding": 1, "is_polar": true, "nearest_neighbours_Å": {"Sn–F": 2.09}, "neighbours": {"Sn1": "4 F at 2.09 to 2.33 Å [SnF₄, all to one side, with angles of 73 to 148°]", "Sn2": "5 F (4 at 2.13 to 2.31 and 1 at 2.59 Å)", "F1": "2 Sn at 2.15 and 2.16 Å (144° apart)", "F2": "3 Sn (1 at 2.25, 1 at 2.31 and 1 at 2.59 Å, the nearest two 139° apart)", "F3": "2 Sn at 2.13 and 2.27 Å (136° apart)", "F4": "2 Sn at 2.09 and 2.33 Å (121° apart)"}, "shortest_distances_of_other_pairs_Å": {"Sn–Sn": 3.82}, "lowest_mixture_of_other_formulas": [{"formula": "Sn7F16", "space_group": "C2/c", "share_of_atoms": 0.958, "formation_energy_eV_per_atom": -2.523, "structure_is_by_analogy": true}, {"formula": "Sn", "share_of_atoms": 0.042}], "energy_above_that_mixture_meV_per_atom": 10}, "measured": ["Measured on SnF2 (C2/c): cohesive energy 3.81 eV per atom (heats of formation).", "Measured on SnF2 (monoclinic, C2/c): density 4.78 g/cm³ (292 K).", "Measured on SnF2 (monoclinic, C2/c): density 4.85 g/cm³.", "Measured on SnF2 (C2/c): formation enthalpy -672.1 kJ/mol, or -2.322 eV per atom (at 298 K, by solution calorimetry).", "Measured on SnF2 (monoclinic, C2/c): formation enthalpy -649 kJ/mol.", "Measured on SnF2 (C2/c): formation enthalpy -648.5 kJ/mol (298.15 K).", "Measured on SnF2 (P212121): volume 18.11 Å³/atom (diffraction)."], "structure": {"cell": {"a": 14.056, "b": 5.24, "c": 5.907, "beta": 109.58}, "sites": [["Sn", "4a", 0, 0.2362, 0], ["Sn", "4a", 0.2355, 0.2689, 0.6935], ["F", "4a", 0.0936, 0.0881, 0.5], ["F", "4a", 0.128, 0.3948, 0.8953], ["F", "4a", 0.2576, 0.0974, 0.3615], ["F", "4a", 0.433, 0.3916, 0.1461]], "relaxed_in": "r²SCAN+rVV10", "before_relaxation": {"source": "a calculated one from the Alexandria database", "space_group": "Cc", "cell": {"a": 14.304, "b": 5.706, "c": 6.127, "beta": 112.99}, "sites": [["Sn", "4a", 0, 0.2216, 0], ["Sn", "4a", 0.2365, 0.2595, 0.7364], ["F", "4a", 0.0923, 0.0856, 0.5151], ["F", "4a", 0.127, 0.3771, 0.9127], ["F", "4a", 0.2757, 0.0548, 0.4449], ["F", "4a", 0.4219, 0.4067, 0.1468]]}}, "notes_on_the_results": {"notes": ["In a separate calculation of its elastic constants at 0 K, a strain lowered the structure's energy, so it came out mechanically unstable. These values are for it undistorted.", "The crystal's relaxation moved far from the starting structure.", "Through its 4 F, Sn1 shares corners with 5 Sn (Sn–F–Sn 114 to 144°). Through its 5 F, Sn2 shares corners with 7 Sn (Sn–F–Sn 102 to 144°).", "The strongest bonds, judged by their lengths, form chains, and the shortest contact between those is Sn–F at 2.59 Å.", "The crystal lies 38 meV per atom above another structure of this formula, one from our own calculations in space group Pbcn. That structure has a formation energy of −2.446 eV per atom and 16.4 Å³ per atom, and is listed with 12 atoms in its primitive cell. On its own mesh of k-points, that structure's gap is 3.2 eV in r²SCAN+rVV10.", "Another structure of this formula, a measured one (COD 1523455) in space group C2/c, lies 33 meV per atom below the crystal.", "No moments survive from a start with parallel spins.", "The band gap is indirect, from the zone-boundary point k = (1, 0, 0) to Γ. The least direct gap lies at Γ. Here k is in the reciprocal axes of the conventional cell."]}, "run_times": {"relaxation_and_ground_state": ["The learned potential PET-MAD, first guess at the structure, which DFT may not use (12 atoms): 13 s on 4 vCPUs (AMD EPYC).", "Our DFT code, r²SCAN+rVV10 single point, 2 runs (12 atoms): 9 s (32 k-points) and 17 s (48 k-points, spin-polarised) on 4 vCPUs (AMD EPYC).", "Our DFT code, r²SCAN+rVV10 relaxation, 3 runs (12 atoms): from 6 s (48 k-points, 2 steps) to 21 s (48 k-points, 10 steps) on 16 vCPUs (AMD EPYC), summing to 38 s.", "Our DFT code, r²SCAN+rVV10 single point with band energies (12 atoms, 48 k-points, bands at 86 k-points): 10 s on 16 vCPUs (AMD EPYC).", "Our DFT code, r²SCAN+rVV10 single point with band energies (12 atoms, 48 k-points, bands at 10 k-points): 11 s on 4 vCPUs (AMD EPYC).", "Our DFT code, r²SCAN+rVV10+SOC single point with band energies (12 atoms, 32 k-points, bands at 11 k-points): 10 s on 16 vCPUs (AMD EPYC).", "Together these used 19 vCPU-minutes."]}}